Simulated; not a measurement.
{"property": "hyperfine couplings of a paramagnetic defect, as ESR and ENDOR would see them", "host": "zinc-blende InP", "formula": "InP", "defect": "Cr on a site of In", "symbol": "Cr_In", "charge": 1, "spin_S": "1", "method": "HSE06 in the plane-wave PAW program VASP 6.6.1 (a patched build), in a supercell at a fixed spin. The starting structure and the spin came from an earlier search over sites, shapes and spins, in r²SCAN and HSE06 in our DFT code.", "no_result": "Its calculation didn't finish. So it has no couplings here, which says nothing of the real defect's.", "run_times": ["an HSE06 relaxation and hyperfine couplings in VASP, with no result as it passed its time limit: 60,004 s on 32 vCPUs (AMD EPYC)."]}